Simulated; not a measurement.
{"formula": "CsB5O8", "space_group": "P2_1/c", "property": "relaxed structure and formation energy", "method": {"name": "r²SCAN", "program": "dft", "known_error": "On oxides and halides in our tests, it missed measured formation enthalpies by 0.07 eV per atom and volumes by 1% on average. Its competing phases and elements may have used any of our builds. Put on one zero, their energies agreed within 0.13 meV per atom in nine of ten, but about one magnetic run in fifty ended in another state."}, "notes": ["A learned potential took the relaxation's first steps, and DFT finished it. No distortion of lower symmetry was looked for, except any that an order of spins or orbitals brings, so the crystal may be unstable against one.", "The hull is built from a list of measured and predicted phases of these elements, in the same method. Most of those were relaxed by a learned potential and then loosely by DFT, which in a few left the potential's cell as it was.", "A label such as B1 counts that element's sites, in the structure's order.", "The formation energy is relative to bcc Cs, α-rhombohedral B and O₂ molecules.", "The gap in r²SCAN is typically 20 to 30% too narrow, by our tests."], "structure": {"cell": {"a": 7.127, "b": 9.652, "c": 11.428, "beta": 116.59}, "sites": [["Cs", "4e", 0.198, 0.0099, 0.2815], ["B", "4e", 0.0311, 0.7541, 0.0182], ["B", "4e", 0.2271, 0.0956, 0.628], ["B", "4e", 0.3333, 0.2176, 0.0229], ["B", "4e", 0.3544, 0.6883, 0.508], ["B", "4e", 0.3684, 0.5867, 0.3208], ["O", "4e", 0.0275, 0.1538, 0.5784], ["O", "4e", 0.1085, 0.192, 0.9446], ["O", "4e", 0.2376, 0.7045, 0.5757], ["O", "4e", 0.2509, 0.6382, 0.3809], ["O", "4e", 0.257, 0.5158, 0.2074], ["O", "4e", 0.3685, 0.1452, 0.5904], ["O", "4e", 0.4232, 0.1097, 0.125], ["O", "4e", 0.439, 0.2189, 0.9383]], "relaxed_in": "r²SCAN", "before_relaxation": {"source": "a calculated one from the Materials Project", "space_group": "P2_1/c", "cell": {"a": 7.18, "b": 10.025, "c": 11.668, "beta": 116.85}, "sites": [["Cs", "4e", 0.1971, 0.007, 0.2771], ["B", "4e", 0.0284, 0.7494, 0.0122], ["B", "4e", 0.2296, 0.0951, 0.6328], ["B", "4e", 0.3367, 0.2239, 0.0294], ["B", "4e", 0.3519, 0.6922, 0.5022], ["B", "4e", 0.3687, 0.5876, 0.3204], ["O", "4e", 0.0289, 0.1508, 0.5823], ["O", "4e", 0.1113, 0.1986, 0.9512], ["O", "4e", 0.2347, 0.7093, 0.5685], ["O", "4e", 0.2501, 0.6349, 0.3799], ["O", "4e", 0.2608, 0.5119, 0.2124], ["O", "4e", 0.3721, 0.1437, 0.5971], ["O", "4e", 0.4255, 0.118, 0.1297], ["O", "4e", 0.4434, 0.2272, 0.9467]]}}, "values": {"formation_energy_eV_per_atom": -2.587, "energy_above_hull_meV_per_atom": 0, "cohesive_energy_eV_per_atom": 6.47, "band_gap_eV": 6.69, "gap_is_direct": true, "least_direct_gap_eV": 6.69, "density_g_per_cm3": 2.98, "volume_Å3_per_atom": 12.55, "magnetic_order": "none", "dimensions_of_bonding": 3, "is_polar": false, "nearest_neighbours_Å": {"B–O": 1.35, "Cs–O": 3.05}, "neighbours": {"Cs": "13 O at 3.05 to 3.86 Å [1 more O at 4.02 Å]", "B1, B2, B4 and B5": "3 O at 1.35 to 1.39 Å", "B3": "4 O at 1.46 to 1.50 Å", "O1, O3, O7 and O8": "2 B at 1.35 to 1.48 Å (118 to 123° apart) and 1 Cs at 3.05 to 3.24 Å", "O2 and O4": "2 B at 1.35 to 1.46 Å (119 to 120° apart) and 2 Cs (1 at 3.15 to 3.19 and 1 at 3.64 to 3.73 Å)", "O5": "2 B at 1.36 Å (152° apart) and 1 Cs at 3.30 Å", "O6": "2 B at 1.35 and 1.50 Å (120° apart) and 2 Cs at 3.14 and 3.44 Å"}, "shortest_distances_of_other_pairs_Å": {"Cs–B": 3.62}, "lowest_mixture_of_other_formulas": [{"formula": "CsB9O14", "space_group": "P222_1", "share_of_atoms": 0.571, "formation_energy_eV_per_atom": -2.567}, {"formula": "CsB3O5", "space_group": "P2_12_12_1", "share_of_atoms": 0.429, "formation_energy_eV_per_atom": -2.592, "structure_is_from": "the Materials Project"}], "energy_above_that_mixture_meV_per_atom": -10}, "measured": ["Measured on CsB5O8 (Pbca): volume 14.02 Å³/atom (diffraction)."], "notes_on_the_results": {"notes": ["Through their 3 O, B1, B2, B4 and B5 each share corners with 3 B (B–O–B 118 to 152°). Through its 4 O, B3 shares corners with 4 B (B–O–B 118 to 120°). That count leaves out Cs.", "Another structure of this formula, one from the Materials Project in space group Pbca, lies 5 meV per atom below the crystal, which counts as a tie, and its volume is about 2% larger.", "The relaxed crystal is itself among the listed phases, one from the Materials Project, and the Materials Project or the COD lists a sample in its space group.", "No moments survive from a start with parallel spins.", "The band gap is direct, at Γ."]}, "run_times": {"relaxation_and_ground_state": ["The learned potential PET-MAD, first guess at the structure, which DFT may not use (56 atoms): 28 s on 4 vCPUs (AMD EPYC).", "r²SCAN single point, 2 runs (56 atoms): 14 s (16 k-points, spin-polarised) and 21 s (60 k-points) on 16 vCPUs (AMD EPYC).", "r²SCAN relaxation (56 atoms, 16 k-points, 7 steps): 18 s on 16 vCPUs (AMD EPYC).", "r²SCAN single point with band energies, 2 runs (56 atoms, 16 k-points): 12 s (bands at 5 k-points) and 54 s (bands at 62 k-points) on 16 vCPUs (AMD EPYC).", "Together these used 34 vCPU-minutes."]}}